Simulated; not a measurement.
{"formula": "Ga3AlP4", "space_group": "P-43m", "property": "a dopant's or impurity's charge states, levels and formation energy", "of": {"defect": "B on P's site"}, "series": ["Guests on P's site in Ga3AlP4 (P-43m)", "B on P's site in different crystals"], "results": {"r²SCAN": {"method": {"name": "r²SCAN supercell at one k-point, searched from several starting structures in PBEsol, corrected for its size, and set against HSE06's band edges", "program": "VASP 6.6.1 for the supercells and the alignment of the band edges, and our DFT code for the host's permittivities, gap in HSE06 and competing phases, with our own scripts for the search, the relaxations and the size correction", "known_error": "As it's run here, against 16 measured levels of s and p elements on a site (12 in Si or Ge), this method was 0.09 eV off on average, or 7% of the gap (34% at worst), where guessing mid-gap is 31% off. That passed our mark. It gave no value for 2 more. The tests of the method as it's run here weren't blind: the calculation, and our rules for which values count, were refined after results on those cases had been seen, though nothing was fitted to them. Formation energies were checked only for 8 interstitial 3d metals in Si, and were 0.43 eV (16%) from measured ones on average, and mostly too low.", "formation_energies": "They are VASP's, all lowered by 0.03 eV, which is our DFT code's difference from it on single points at a charge of −2, each with its own elements. That is because VASP's PAW files here are lighter."}, "values": {"host_band_gap_in_HSE06_eV": 2.29, "stable_charges": [0, -1, -2], "further_charges_may_be_stable": true, "transition_levels": [{"charges": "0/-1", "above_valence_band_eV": null, "below_conduction_band_eV": null}, {"charges": "-1/-2", "above_valence_band_eV": 0.87, "below_conduction_band_eV": 1.42}], "formation_energy_with_fermi_level_at_valence_band_top_eV": {"+3": 4.09, "+2": 3.85, "+1": 3.5, "0": 3.24, "-1": 3.48, "-2": 4.35}, "formation_energy_with_fermi_level_in_mid_gap_eV": 2.06, "growth_for_these_energies": {"favours_the_defect": "most", "chemical_potentials_from_elements_at_0_K_eV": {"B": -0.2, "P": -1.05}, "in_equilibrium_with": ["elemental Ga", "solid B₆P from the Materials Project", "solid GaP from the Materials Project"]}, "unpaired_electrons": {"0": 2, "-1": 1, "-2": 0}}, "bader_charges": {"method": "Bader's partition of r²SCAN's density in our DFT code, on VASP's structures and spins, in units of e. They are usually much smaller than formal charges.", "by_the_cell's_charge": {"0": {"guest": -1.03, "atom_that_it_replaces": -1.24, "nearest_neighbours": [{"element": "Ga", "count": 3, "mean_charge": 0.82, "in_the_perfect_crystal": 0.92}, {"element": "Al", "count": 1, "mean_charge": 2.13, "in_the_perfect_crystal": 2.21}]}, "−1": {"guest": -1.1, "atom_that_it_replaces": -1.24, "nearest_neighbours": [{"element": "Ga", "count": 3, "mean_charge": 0.79, "in_the_perfect_crystal": 0.92}, {"element": "Al", "count": 1, "mean_charge": 2.12, "in_the_perfect_crystal": 2.21}]}, "−2": {"guest": -1.29, "atom_that_it_replaces": -1.24, "nearest_neighbours": [{"element": "Ga", "count": 3, "mean_charge": 0.76, "in_the_perfect_crystal": 0.92}, {"element": "Al", "count": 1, "mean_charge": 2.14, "in_the_perfect_crystal": 2.21}]}}}, "second_code": {"method": "Our DFT code repeated the stable states in r²SCAN as single points on VASP's structures and spins, with its own PAW files and its own energies of the elements. It then searched each for a lower electronic state, with the spin free and the atoms held. The structures, the band edges, any change in a larger supercell and any hydrogen-like estimate are taken from the first calculation, so those aren't checked.", "levels_above_valence_band": {"(−1/−2)": {"VASP_eV": 0.87, "dft_eV": 0.85, "difference_as_percent_of_the_gap": -0.8}}, "formation_energy_from_the_elements_in_mid_gap": {"VASP_eV": 2.94, "dft_eV": 2.91, "difference_as_percent": -1.0}, "search_by_charge": {"0": "It found no state more than 0.05 eV lower.", "−1": "It found no state more than 0.05 eV lower.", "−2": "It found no state more than 0.05 eV lower."}}, "g0w0": {"method": "Our DFT code ran G₀W₀ from r²SCAN, without spin–orbit coupling, on the host's own cell, with a k-mesh of 3×3×3, and on the defect's closed shells, with the supercell's 48 sites and one k-point. A closed shell's quasiparticle gives the level with the atoms held, and our own code corrects that for the cell's size, taking its charge as a point. VASP's energy of the relaxation that follows is added where an electron leaves, and subtracted where one arrives. A level that takes several electrons at once is the mean of its steps. These levels weren't converged in the cell's size or checked against measurements, and a d or f level can depend strongly on the functional from which G₀W₀ starts.", "host's_gap_eV": 2.5, "levels": {"(−1/−2)": {"r²SCAN's_level_as_percent_of_HSE06's_gap": 38, "G₀W₀'s_level_above_its_valence_band_eV": 0.94, "as_percent_of_its_gap": 38, "steps": [{"from_charge": -2, "to_charge": -1, "G₀W₀'s_level_with_the_atoms_held_eV": 0.69, "r²SCAN's_relaxation_energy_eV": 0.25}]}}}}, "HSE06": {"method": {"name": "HSE06 supercell at one k-point, with the atoms relaxed from where r²SCAN left them after a search in PBEsol, and corrected for its size", "program": "Our DFT code, after the semilocal runs in VASP 6.6.1, with our own scripts for the search, the relaxations and the size correction", "known_error": "As it's run here, against 18 measured levels of s and p elements on a site (13 in Si or Ge), this method was 0.08 eV off on average, or 9% of the gap (36% at worst), and mostly too high, where guessing mid-gap is 32% off. That passed our mark. The tests of the method as it's run here weren't blind: the calculation, and our rules for which values count, were refined after results on those cases had been seen, though nothing was fitted to them."}, "values": {"host_band_gap_eV": 2.29, "stable_charges": [0, -1, -2], "transition_levels": [{"charges": "0/-1", "above_valence_band_eV": 0.19, "below_conduction_band_eV": 2.1}, {"charges": "-1/-2", "above_valence_band_eV": 0.79, "below_conduction_band_eV": 1.49}]}}, "DD-RSH-CAM": {"method": {"name": "DD-RSH-CAM supercell at one k-point, with the atoms relaxed from where r²SCAN left them after a search in PBEsol, and corrected for its size", "program": "Our DFT code, after the semilocal runs in VASP 6.6.1, with our own scripts for the search, the relaxations and the size correction", "known_error": "As it's run here, against 16 measured levels of s and p elements on a site (13 in Si or Ge), this method was 0.10 eV off on average, or 10% of the gap (42% at worst), and mostly too high, where guessing mid-gap is 31% off. That passed our mark. It gave no value for 2 more. The tests of the method as it's run here weren't blind: the calculation, and our rules for which values count, were refined after results on those cases had been seen, though nothing was fitted to them."}, "values": {"host_band_gap_eV": 2.37, "stable_charges": [0, -1, -2], "transition_levels": [{"charges": "0/-1", "above_valence_band_eV": 0.32, "below_conduction_band_eV": 2.06}, {"charges": "-1/-2", "above_valence_band_eV": 0.87, "below_conduction_band_eV": 1.5}]}}}, "formation_energy_from_the_elements_in_mid_gap": {"about": "The guest comes from its element at 0 K, and any atom that it replaces returns to its own, so no compound limits their chemical potentials. The Fermi level is in the middle of HSE06's gap, and each method has its own lowest charge there. The elements have r²SCAN's structures and magnetic orders in each method, but for weak moments and moves worth under 0.05 eV, and any change that r²SCAN found in a larger supercell is added in each. Unless it's noted otherwise, the r²SCAN and rev-vdW-DF2 values are VASP's, shifted by our DFT code's difference from it on single points in r²SCAN. The HSE06 value comes from the same code and supercells as its levels, with no dispersion forces. The rev-vdW-DF2 value comes from single points in VASP on r²SCAN's structures and spins, at each charge within 0.5 eV of the lowest in r²SCAN. HSE06's and rev-vdW-DF2's formation energies haven't been checked against measurements.", "r²SCAN": {"program": "VASP, shifted towards our DFT code", "charge": -2, "energy_eV": 2.91}, "HSE06": {"program": "our DFT code", "charge": -2, "energy_eV": 3.02, "by_charge_with_fermi_level_at_valence_band_top_eV": {"0": 4.33, "−1": 4.52, "−2": 5.31}}, "rev-vdW-DF2": {"program": "VASP, shifted towards our DFT code", "charge": -2, "energy_eV": 2.45}, "agreement": {"on_the_sign": "they agree", "spread_eV": 0.57, "spread_as_percent_of_the_mean_size": 20}}, "explaining_quantities": {"about": "These are for the first supercell, and the charges that came out stable, except those whose energy is only an estimate. Each functional relaxes from the last one's structure, and stops once it's predicted to gain under 8 meV more (16 in r²SCAN, after its first step), so distances may be a few hundredths of an Å off its own minimum, or still the last one's. One k-point can split bonds that should be equal, by as much as 6% for a soft centre in a narrow gap, and so a splitting of that size doesn't show a real distortion. A guest's move off its site may be false too. Orbitals are Kohn–Sham ones at the supercell's one k-point, which misses the band edges, and count from that functional's own valence-band top with no correction for the cell's charge, so they aren't transition levels. The nearest atoms needn't all be bonded.", "host_band_edges_on_r²SCAN's_structure_with_the_mean_potentials_aligned": {"r²SCAN": {"valence_band_top_eV": 0.0, "conduction_band_bottom_eV": 1.89}, "HSE06": {"valence_band_top_eV": -0.26, "conduction_band_bottom_eV": 2.03}}, "host_static_permittivity_in_r²SCAN_principal_values": [10.9, 10.9, 10.9], "r²SCAN": {"moments_and_shares": "within VASP's atomic spheres", "nearest_atoms_of_the_replaced_atom_Å": {"Ga": [2.36, 2.36, 2.36], "Al": [2.36]}, "by_charge": {"0": {"nearest_atoms_Å": {"Ga": [2.11, 2.14, 2.21], "Al": [2.24]}, "guest_off_its_site_Å": 0.07, "largest_move_of_a_host_atom_Å": 0.23, "the_cell's_moment_μB": 2, "moment_on_the_guest_μB": 0.4, "highest_filled_orbital": {"eV": -0.48, "percent_on_the_guest": 9}, "lowest_empty_orbital": {"eV": 0.04, "percent_on_the_guest": 21}}, "-1": {"nearest_atoms_Å": {"Ga": [2.08, 2.09, 2.09], "Al": [2.21]}, "guest_off_its_site_Å": 0.09, "largest_move_of_a_host_atom_Å": 0.27, "the_cell's_moment_μB": 1, "moment_on_the_guest_μB": 0.21, "highest_filled_orbital": {"eV": -0.28, "percent_on_the_guest": 18}, "lowest_empty_orbital": {"eV": 0.47, "percent_on_the_guest": 27}}, "-2": {"no_atom_moved_in_this_functional": true, "nearest_atoms_Å": {"Ga": [2.06, 2.06, 2.06], "Al": [2.08]}, "guest_off_its_site_Å": 0.02, "largest_move_of_a_host_atom_Å": 0.31, "the_cell's_moment_μB": 0, "highest_filled_orbital": {"eV": 0.06, "percent_on_the_guest": 26}, "lowest_empty_orbital": {"eV": 2.21, "percent_on_the_guest": 0}}}}, "HSE06": {"moments_and_shares": "Hirshfeld's and Voronoi's, in our DFT code", "nearest_atoms_of_the_replaced_atom_Å": {"Ga": [2.36, 2.36, 2.36], "Al": [2.36]}, "by_charge": {"0": {"nearest_atoms_Å": {"Ga": [2.12, 2.17, 2.26], "Al": [2.29]}, "guest_off_its_site_Å": 0.08, "largest_move_of_a_host_atom_Å": 0.22, "the_cell's_moment_μB": 2, "moment_on_the_guest_μB": 0.66, "highest_filled_orbital": {"eV": -0.49, "percent_on_the_guest": 15}, "lowest_empty_orbital": {"eV": 0.54, "percent_on_the_guest": 28}}, "-1": {"nearest_atoms_Å": {"Ga": [2.09, 2.1, 2.1], "Al": [2.23]}, "guest_off_its_site_Å": 0.09, "largest_move_of_a_host_atom_Å": 0.27, "the_cell's_moment_μB": 1, "moment_on_the_guest_μB": 0.33, "highest_filled_orbital": {"eV": -0.31, "percent_on_the_guest": 19}, "lowest_empty_orbital": {"eV": 0.82, "percent_on_the_guest": 30}}, "-2": {"nearest_atoms_Å": {"Ga": [2.06, 2.06, 2.07], "Al": [2.08]}, "guest_off_its_site_Å": 0.02, "largest_move_of_a_host_atom_Å": 0.31, "the_cell's_moment_μB": 0, "highest_filled_orbital": {"eV": 0.03, "percent_on_the_guest": 26}, "lowest_empty_orbital": {"eV": 2.63, "percent_on_the_guest": 1}}}}, "DD-RSH-CAM": {"moments_and_shares": "Hirshfeld's and Voronoi's, in our DFT code", "nearest_atoms_of_the_replaced_atom_Å": {"Al": [2.35], "Ga": [2.37, 2.37, 2.37]}, "by_charge": {"0": {"nearest_atoms_Å": {"Ga": [2.13, 2.17, 2.25], "Al": [2.27]}, "guest_off_its_site_Å": 0.08, "largest_move_of_a_host_atom_Å": 0.22, "the_cell's_moment_μB": 2, "moment_on_the_guest_μB": 0.65, "highest_filled_orbital": {"eV": -0.46, "percent_on_the_guest": 16}, "lowest_empty_orbital": {"eV": 0.7, "percent_on_the_guest": 28}}, "-1": {"nearest_atoms_Å": {"Ga": [2.09, 2.1, 2.1], "Al": [2.22]}, "guest_off_its_site_Å": 0.09, "largest_move_of_a_host_atom_Å": 0.27, "the_cell's_moment_μB": 1, "moment_on_the_guest_μB": 0.33, "highest_filled_orbital": {"eV": -0.26, "percent_on_the_guest": 21}, "lowest_empty_orbital": {"eV": 0.94, "percent_on_the_guest": 30}}, "-2": {"nearest_atoms_Å": {"Ga": [2.07, 2.07, 2.07], "Al": [2.08]}, "guest_off_its_site_Å": 0.02, "largest_move_of_a_host_atom_Å": 0.31, "the_cell's_moment_μB": 0, "highest_filled_orbital": {"eV": 0.04, "percent_on_the_guest": 26}, "lowest_empty_orbital": {"eV": 2.75, "percent_on_the_guest": 1}}}}}, "structure": {"host": {"relaxed_in": "r²SCAN", "relaxed_by": "our DFT code", "cell": {"a": 5.459}, "sites": [["Ga", "3c", 0, 0.5, 0.5], ["Al", "1a", 0, 0, 0], ["P", "4e", 0.25, 0.25, 0.25]], "starting_structure": "an ordered model of a disordered alloy, made by putting other elements into a structure from the Materials Project or the Crystallography Open Database and relaxing it with the learned potential PET-OMat"}, "defect_in_r²SCAN": {"supercell_vectors_Å": [[-5.459, -5.459, 5.459], [-5.459, 5.459, 5.459], [-5.459, 0.0, -10.919]], "the_16_nearest_atoms_from_the_guest_by_charge_Å": {"0": [["Ga", -1.32, 1.11, 1.22], ["Ga", 1.3, 1.1, -1.29], ["Ga", 1.3, -1.33, 1.21], ["Al", -1.29, -1.31, -1.28], ["P", -0.02, 2.6, 2.65], ["P", 0.0, 2.6, -2.71], ["P", 2.7, 2.61, -0.04], ["P", -2.73, 2.62, -0.02], ["P", 2.7, -0.06, 2.67], ["P", -0.02, -2.75, 2.65], ["P", -2.71, -0.06, -2.73], ["P", -2.75, -0.07, 2.71], ["P", -0.01, -2.75, -2.71], ["P", -2.71, -2.77, -0.02], ["P", 2.71, -2.78, -0.05], ["P", 2.73, -0.08, -2.76]], "-1": [["Ga", 1.15, -1.3, 1.15], ["Ga", -1.34, 1.13, 1.14], ["Ga", 1.14, 1.15, -1.32], ["Al", -1.3, -1.25, -1.28], ["P", -0.08, 2.63, 2.62], ["P", 2.63, -0.06, 2.64], ["P", 2.62, 2.64, -0.08], ["P", 2.65, -2.76, -0.05], ["P", -0.05, -2.76, 2.66], ["P", 2.65, -0.04, -2.77], ["P", -0.06, 2.66, -2.77], ["P", -2.78, -0.04, 2.66], ["P", -0.05, -2.71, -2.73], ["P", -2.78, 2.66, -0.05], ["P", -2.75, -2.72, -0.05], ["P", -2.76, -0.03, -2.75]], "-2": [["Ga", 1.18, -1.19, 1.2], ["Ga", -1.18, 1.2, 1.19], ["Ga", 1.19, 1.2, -1.18], ["Al", -1.2, -1.21, -1.2], ["P", -2.69, -2.69, -0.02], ["P", -2.69, -0.02, -2.69], ["P", -0.01, -2.69, -2.69], ["P", 2.7, -2.68, 0.03], ["P", -2.69, 0.04, 2.71], ["P", 2.71, 0.04, -2.69], ["P", 0.02, -2.69, 2.71], ["P", 2.7, -0.02, 2.71], ["P", -2.69, 2.72, 0.04], ["P", 0.04, 2.72, -2.69], ["P", 2.7, 2.72, -0.02], ["P", -0.03, 2.72, 2.71]]}}}, "notes": {"on all the methods": ["Charges from +4 to −2 were calculated, in a supercell of 48 atoms whose images lie 9.5 Å apart. There, at one mean-value k-point, away from Γ, VASP relaxed 75 defect structures with PBEsol, and then, with r²SCAN, the best at each charge that the defect held. A relaxation stops, often at its first step in the second functional, once it is predicted to gain under 4 meV more in the first or 8 meV in the second (16 after its first step), and that gain is counted. One that runs out of steps may have up to 50 meV left. The size correction (after Kumagai and Oba) uses a static permittivity of 10.9. Of the structures in PBEsol, 24 began from random distortions, at charges of +1, 0, −1 and −2. Where PBEsol left other forms near the best there, the lowest few were relaxed in r²SCAN too. Last, nine in PBEsol began from the best structure of a nearby charge, which led to a lower state at a charge of +3. That stage, with its finds carried to nearby charges, lowered the first supercell's own state by 0.13 eV at +3.", "With r²SCAN, VASP also ran the states that are stable or nearly so in a larger supercell, of 96 atoms whose images lie 13.4 Å apart, but at a charge of 0, a carrier that was held in the first cell didn't stay localised there by our test, which can be too strict. So they all keep the first cell's energies, of which that state's is less sure than usual.", "Only the nearest neighbours are listed, so longer bonds may be left out.", "Every value leaves out spin–orbit coupling, which in r²SCAN narrows the host's gap by 0.02 eV (1%).", "The host was relaxed with its symmetry kept. On a coarser k-mesh that both codes took, VASP's gap with the supercell's PAW files differs from our DFT code's in HSE06 by +0.000 eV (+0.0%), and in DD-RSH-CAM by +0.007 eV (+0.3%).", "DD-RSH-CAM's share of exact exchange comes from the electronic permittivity in r²SCAN, and wasn't made self-consistent. Fitted to the screening in the random-phase approximation on r²SCAN's bands, its inverse range is 1.25 Å⁻¹.", "The search can still miss a lower structure. In 91 settled defects of a random sample, twelve further random starting structures at each charge that they held lowered the least energy at some Fermi level by over 0.1 eV in 11, in r²SCAN's first supercell. The median of those falls was 0.4 eV (17% of the gap), and the largest 1.9 eV. Counting unstable charges too, 27 of 424 states fell by over 0.1 eV. This record's values include no such further random structures.", "At a charge of +3, the search's last stage replaced its earlier state, for a gain of under 0.5 eV. That earlier state could still be the lower in a larger supercell or a hybrid.", "To scale any error here, 0.1 eV is 4.4% of this crystal's gap in HSE06. The tests and other runs of ours that the methods' notes cite mostly used earlier builds of the programs."], "on r²SCAN": ["Aligned by the mean electrostatic potential, HSE06's valence-band top lies 0.26 eV below r²SCAN's, and its conduction-band bottom 0.14 eV above r²SCAN's, whose gap is 1.89 eV with the supercell's settings. Unless it is said below, a deep level stays put while those edges move, so its depth changes by that edge's shift.", "It isn't clear whether one of its orbitals shifts with a band edge from r²SCAN to HSE06, which leaves its donor level and its acceptor level unsettled.", "At a charge of −2, it has 3 Ga at 2.06 Å and 1 Al at 2.08 Å, where P had 3 Ga at 2.36 Å and 1 Al at 2.36 Å. At a charge of −1, with one unpaired electron and 39% of the atoms' spin on one B, it has 3 Ga at 2.09 Å and 1 Al at 2.21 Å, where P had 3 Ga at 2.36 Å and 1 Al at 2.36 Å. At a charge of 0, with two unpaired electrons and 35% of the atoms' spin on one B, it has 3 Ga at 2.11 to 2.21 Å and 1 Al at 2.24 Å, where P had 3 Ga at 2.36 Å and 1 Al at 2.36 Å.", "At a charge of +2 it or the atoms near it can rearrange, but the best such structure that was found misses being stable by 0.62 eV where it comes nearest: it has 1 P at 1.96 Å, 1 Ga at 2.10 Å and 1 Al at 2.14 Å, where P had 3 Ga at 2.36 Å and 1 Al at 2.36 Å (of which 2 Ga are now 2.75 to 4.00 Å away), and lies 1.2 Å off the site, and one P atom has moved 1.0 Å towards the defect's site.", "These energies put the crystal 3 meV per atom above its competing phases of other formulas, which is within the functional's error, so it is taken as level with them, which narrows the chemical potentials' range or fixes them.", "Of that relaxation, 0.05 eV is the correction for the cell's size, mostly for the ions' polarisation beyond it. The motion and its forces are only those within the cell. By the forces that set off that motion, the phonons' mean energy is 49 meV, and so the Huang–Rhys factor is 5.3. That makes the band 0.26 eV wide at half its height in the cold, and 0.31 eV at 300 K. The two states' parabolas cross 1.3 eV up, which is the classical barrier to capture without light. Any error in HSE06's gap passes into these energies. Stiff modes rule the phonons' mean energy, so the Huang–Rhys factor is a lower bound. In our tests of an earlier version of this method in GaN, emission peaks were 0.15 to 0.9 eV too low, or 4 to 26% of its gap.", "These numbers aren't settled, and are only for information. Counted from the valence-band top, the runs put the level (0/−1) at 0.24 eV.", "With the Fermi level at the valence-band top, the formation energy is 4.43 eV at a charge of +4. By these runs that charge is never stable, and in a larger cell the defect may not keep it.", "With the Fermi level less than 0.11 eV below the conduction-band bottom its energy is below zero, so it would form until it had pushed the Fermi level back.", "The chemical potentials rest on energies at 0 K in r²SCAN, by our DFT code, of the elements, the host and any competing phases, each relaxed within its symmetry and searched for lower magnetic states in small cells. Those phases were picked from lists of known and predicted crystals by earlier calculations and learned potentials' estimates, so one may have been missed. Unmeasured cells that seem to be only the host with a little of the guest weren't counted."], "on HSE06": ["Our DFT code then relaxed the perfect cell and eight of the defect's structures in HSE06, on the same lattice. The perfect cell's atoms hardly moved. The valence-band top and the gap of 2.29 eV are HSE06's by our DFT code for the crystal's own cell, whose atoms were relaxed likewise, but on a k-mesh and with its symmetry kept. That hardly changed the gap.", "At each structure's end our DFT code searched for a lower electronic state, with the net spin free. The atoms were held in that search, so it can miss a state that is lower only once they have moved. For the states that count it found none more than 0.03 eV lower.", "No positive state was found to be stable in the gap (though the crossing (+1/0) lies only 0.31 eV inside the valence band).", "Counting from the valence-band top, the study from r²SCAN's energies, in the same gap, has (0/−1) at 0.24 eV; (−1/−2) at 0.87 eV. Not all of that study's levels are settled.", "At a charge of −2, it has 3 Ga at 2.06 Å and 1 Al at 2.08 Å, where P had 3 Ga at 2.36 Å and 1 Al at 2.36 Å. At a charge of −1, with one unpaired electron and 51% of the atoms' spin on one B and one Al, it has 3 Ga at 2.09 Å and 1 Al at 2.23 Å, where P had 3 Ga at 2.36 Å and 1 Al at 2.36 Å. At a charge of 0, with two unpaired electrons and 33% of the atoms' spin on one B, it has 3 Ga at 2.12 to 2.26 Å and 1 Al at 2.29 Å, where P had 3 Ga at 2.36 Å and 1 Al at 2.36 Å.", "At a charge of +2 it can rearrange, but the best such structure that was found misses being stable by 0.38 eV where it comes nearest: it has 1 P at 1.97 Å, 1 Ga at 2.10 Å and 1 Al at 2.14 Å, where P had 3 Ga at 2.36 Å and 1 Al at 2.36 Å (of which 2 Ga are now 2.78 to 4.05 Å away), and lies 1.2 Å off the site, and one P atom has moved 1.0 Å towards the defect's site.", "The defect's own relaxation in HSE06 gained 0.01 eV at +4, 0.01 eV at +3, 0.02 eV at +2, 0.08 eV at +1, 0.02 eV at 0, 0.01 eV at −1 and 0.01 eV at −2.", "Of that relaxation, 0.04 eV is the correction for the cell's size, mostly for the ions' polarisation beyond it. The motion and its forces are only those within the cell. By the forces that set off that motion, the phonons' mean energy is 49 meV, and so the Huang–Rhys factor is 5.4. That makes the band 0.27 eV wide at half its height in the cold, and 0.31 eV at 300 K. The two states' parabolas cross 1.4 eV up, which is the classical barrier to capture without light. Any error in HSE06's gap passes into these energies. Stiff modes rule the phonons' mean energy, so the Huang–Rhys factor is a lower bound. This hybrid's light, as it's calculated here, wasn't checked against measurement."], "on DD-RSH-CAM": ["Our DFT code then relaxed the perfect cell and eight of the defect's structures in DD-RSH-CAM, on the same lattice. The perfect cell's atoms moved by up to 0.01 Å, which gained 0.01 eV, and the defect's structures were given the same moves beforehand. The valence-band top and the gap of 2.38 eV are DD-RSH-CAM's by our DFT code for the crystal's own cell, whose atoms were relaxed likewise, but on a k-mesh and with its symmetry kept. That widened the gap by 0.01 eV. DD-RSH-CAM's share of exact exchange falls from 100% at short range to 11% at long range, which is the inverse of the crystal's electronic permittivity, and is half way between at 0.4 Å.", "At each structure's end our DFT code searched for a lower electronic state, with the net spin free. The atoms were held in that search, so it can miss a state that is lower only once they have moved. For the states that count it found none more than 0.03 eV lower.", "As the Fermi level rises through the gap, the defect's charge goes from 0 to −1, then −2. (0/−1) lies 0.32 eV above the valence-band top and 2.06 eV below the conduction-band bottom. (−1/−2) lies 0.87 eV above the valence-band top and 1.50 eV below the conduction-band bottom. No positive state was found to be stable in the gap (though the crossing (+1/0) lies only 0.20 eV inside the valence band).", "Counting from the valence-band top, the study from r²SCAN's energies, in HSE06's gap of 2.3 eV, has (0/−1) at 0.24 eV; (−1/−2) at 0.87 eV. Not all of that study's levels are settled.", "At a charge of −2, it has 3 Ga at 2.07 Å and 1 Al at 2.08 Å, where P had 1 Al at 2.35 Å and 3 Ga at 2.37 Å. At a charge of −1, with one unpaired electron and 50% of the atoms' spin on one B and one Al, it has 3 Ga at 2.10 Å and 1 Al at 2.22 Å, where P had 1 Al at 2.35 Å and 3 Ga at 2.37 Å. At a charge of 0, with two unpaired electrons and 32% of the atoms' spin on one B, it has 3 Ga at 2.13 to 2.25 Å and 1 Al at 2.27 Å, where P had 1 Al at 2.35 Å and 3 Ga at 2.37 Å.", "At a charge of +2 it can rearrange, but the best such structure that was found misses being stable by 0.33 eV where it comes nearest: it has 1 P at 1.97 Å, 1 Ga at 2.11 Å and 1 Al at 2.13 Å, where P had 1 Al at 2.35 Å and 3 Ga at 2.37 Å (of which 2 Ga are now 2.78 to 4.03 Å away), and lies 1.2 Å off the site, and one P atom has moved 1.0 Å towards the defect's site.", "The defect's own relaxation in DD-RSH-CAM gained 0.01 eV at +4, 0.01 eV at +3, 0.01 eV at +2, 0.07 eV at +1, 0.02 eV at 0, 0.01 eV at −1 and 0.00 eV at −2.", "At a charge of −1 the defect can capture an electron from the conduction-band bottom, which frees 1.50 eV. Of that relaxation, 0.04 eV is the correction for the cell's size, mostly for the ions' polarisation beyond it. The motion and its forces are only those within the cell. By the forces that set off that motion, the phonons' mean energy is 49 meV, and so the Huang–Rhys factor is 5.4. That makes the band 0.27 eV wide at half its height in the cold, and 0.31 eV at 300 K. The two states' parabolas cross 1.5 eV up, which is the classical barrier to capture without light. Any error in DD-RSH-CAM's gap passes into these energies. Stiff modes rule the phonons' mean energy, so the Huang–Rhys factor is a lower bound. This hybrid's light, as it's calculated here, wasn't checked against measurement."]}, "run_times": ["HSE06 single point, with a search for lower states, in our DFT code, 2 runs (48 atoms): 35 to 96 s each on 8 vCPUs (AMD EPYC).", "HSE06 relaxation, with a search for lower states, in our DFT code, 9 runs (48 atoms): 35 to 1,108 s each on 8 vCPUs (AMD EPYC, Intel Xeon).", "HSE06 band edges of the host in our DFT code (8 atoms): 6 s on 16 vCPUs (AMD EPYC).", "HSE06 relaxation of the host's own cell in our DFT code (8 atoms): 9 s on 8 vCPUs (AMD EPYC).", "HSE06 band edges of the host in our DFT code (8 atoms): 7 s on 8 vCPUs (AMD EPYC).", "DD-RSH-CAM single point, with a search for lower states, in our DFT code, 2 runs (48 atoms): 48 to 88 s each on 8 vCPUs (AMD EPYC).", "DD-RSH-CAM relaxation, with a search for lower states, in our DFT code, 9 runs (48 atoms): 55 to 920 s each on 8 vCPUs (AMD EPYC, Intel Xeon).", "DD-RSH-CAM band edges of the host in our DFT code (8 atoms): 7 s on 16 vCPUs (AMD EPYC).", "DD-RSH-CAM relaxation of the host's own cell in our DFT code (8 atoms): 35 s on 8 vCPUs (Intel Xeon).", "DD-RSH-CAM band edges of the host in our DFT code (8 atoms): 15 s on 8 vCPUs (AMD EPYC).", "HSE06 single point of a reference in our DFT code, 2 runs (4 to 12 atoms): 9 to 18 s each on 8 vCPUs (AMD EPYC).", "r²SCAN single point, with a search for lower states, in our DFT code, 4 runs (48 atoms): 23 to 114 s each on 8 vCPUs (AMD EPYC, Intel Xeon).", "r²SCAN single point of a reference in our DFT code, 2 runs (4 to 12 atoms): 3 to 5 s each on 8 vCPUs (AMD EPYC).", "G₀W₀ of the host in our DFT code (8 atoms): 8 s on 16 vCPUs (AMD EPYC).", "G₀W₀ of a doped supercell in our DFT code (48 atoms): 80 s on 16 vCPUs (Intel Xeon)."]}